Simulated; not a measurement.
{"property": "migration barrier of a dopant or an impurity", "host": "ZnTe", "host_structure": "zinc-blende", "guest": "Al", "defect": "interstitial Al", "charge": 1, "unpaired_electrons": 0, "choice_of_charge": "A rough first look in r²SCAN tried the charges +3 and +1. This one was taken as the lowest of those over part of the gap. It needn't be the stable one at a given Fermi level.", "definition": "The highest point of the lowest path that was found on which the guest can travel without end in at least one direction, counted from the defect's lowest form (a form is a relaxed local minimum), at a fixed charge and spin. As for diffusion in equilibrium, the path needn't pass through that form, though a guest that starts there has to get out of it first. The guest may take a host atom's site while that atom stays beside it (within 3.3 Å for the lowest form, unless the path has a lower one, and about 4.7 Å on the way, or 0.3 Å more in the larger cell). It leaves out the energy to form the defect, and any trapping at others.", "method": "Plane-wave PAW DFT in our DFT code, on the host's r²SCAN lattice, with the supercell fixed and all atoms free. Forms were relaxed from many starts and joined by climbing-image elastic bands, in r²SCAN at 420 eV, in 64 sites with 2×2×2 k-points. The search then went on from its low forms and hops in 128 sites with one mean-value k-point. In all it took 102 relaxations and 76 bands in r²SCAN. r²SCAN's barrier is from single points on the deciding structures, at 520 eV with 2×2×2 k-points. HSE06's adds to each of those the change from r²SCAN to HSE06 in the 64-site cell, where both relaxed the forms and the bands. HSE06 had no search of its own. The barrier has no spin polarisation. Single points at 420 eV, with the searches' k-points, then tested the lowest form and the highest saddle against r²SCAN's triplet and, if that lay under 2.5 eV above, against a start with opposite spins. Warnings about magnetism can come from those. A charged cell has a uniform background, and no correction, which would nearly cancel in a barrier. There is no zero-point, thermal, spin–orbit or added dispersion term.", "known_errors": "Against measured barriers of interstitials, r²SCAN missed 13 in covalent semiconductors, mostly silicon, by 0.11 eV on average (at worst 0.75 too low); 5 of H, Li and He in TiO₂, SnO₂ and In₂O₃ by 0.42 eV on average (at worst 1.15 too low); and 10 loosely measured ones, most in nitrides, by 0.43 eV on average (at worst 1.15 too low). HSE06 did about as well. None was of a halogen or in HfO₂, ZrO₂ or Al₂O₃, and a measured barrier can include trapping or be along a harder direction. The search can miss a lower form or path. A second one, with other random starts and twice the effort, moved 3 of 97 barriers by over 0.1 eV. VASP, on the same structures, came within 0.02 eV of 18 r²SCAN barriers of closed-shell defects in hosts with a gap, on average, and 0.11 at worst.", "migration_barrier_eV": {"r2SCAN": 1.14, "HSE06": 1.02}, "r2SCAN_barrier_is_for_travel": "in all three dimensions", "directions": {"about": "These are r²SCAN's as relaxed, and those by extent count from form A. Directions and planes are in the conventional cell, and stand for their equivalents, which together may span more dimensions than one path does. All but the lowest had a lighter search, and so are upper bounds.", "r2SCAN_barriers_by_extent_of_travel_eV": {"in all three dimensions": 1.16}, "if_it_never_rests_on_a_host_site": {"r2SCAN_barrier_eV": 0.89, "from_a_form_whose_r2SCAN_energy_is_eV": 0.26, "which_is": "Al between the sites. Nearest to the guest are 4 Zn at 2.76 Å and 6 Te at 3.10 to 3.14 Å."}}, "path": {"about": "Structures and energies here are r²SCAN's as relaxed, before the final single points, and energies count from form A. A letter stands for all of a form's copies by symmetry, and a hop may be taken either way. Up to five of the lowest forms are listed, with those on the path. Other atoms than those named may lie well off their sites.", "forms": {"A": {"r2SCAN_energy_eV": 0.0, "is": "Al 0.5 Å from a site of Zn, with a displaced Zn atom 2.5 Å from it. Nearest to the guest are 1 Zn at 2.47 Å and 4 Te at 2.69 to 2.88 Å."}, "B": {"r2SCAN_energy_eV": 0.26, "is": "Al between the sites. Nearest to the guest are 4 Zn at 2.76 Å and 6 Te at 3.10 to 3.14 Å."}, "C": {"r2SCAN_energy_eV": 0.71, "is": "Al 0.3 Å from a site of Zn, with a displaced Zn atom 2.5 Å from it. Nearest to the guest are 1 Zn at 2.48 Å and 4 Te at 2.71 to 2.77 Å."}, "D": {"r2SCAN_energy_eV": 0.81, "is": "Al between the sites. Nearest to the guest are 4 Te at 2.77 to 2.79 Å and 6 Zn at 3.12 to 3.18 Å."}, "E": {"r2SCAN_energy_eV": 1.1, "is": "Al between the sites. Nearest to the guest are 1 Zn at 2.44 Å, 1 Te at 2.59 Å and 2 Te at 2.92 to 2.96 Å."}}, "hops": [{"hop": 1, "between": ["E", "B"], "largest_moves": "Al by 2.4 Å and Te by 1.1 Å", "r2SCAN_energies_along_it_eV": [1.1, 1.16, 1.1, 0.93, 0.7, 0.4, 0.27], "is_the_highest": true}], "a_sequence_of_hops_that_repeats": [1, 1], "at_the_highest_saddle": "Nearest to the guest are 1 Zn at 2.41 Å, 1 Te at 2.55 Å, 1 Te at 2.84 Å and 1 Zn at 2.87 Å.", "r2SCAN_top_of_the_lowest_path_found_that_passes_through_A_as_relaxed_eV": 1.36}, "r2SCAN_as_relaxed_by_sites_in_the_supercell_eV": {"64": 1.17, "128": 1.16, "64, for the larger cell's form and saddle": 1.17}, "structures": {"about": "The cells are the host's r²SCAN ones. The atoms are those within 4.5 Å of the guest, in Å from it, as r²SCAN relaxed them. The saddle needn't lie beside the lowest form.", "space_group": "F-43m (216)", "conventional_cell_ang": [[6.114, 0.0, 0.0], [0.0, 6.114, 0.0], [0.0, 0.0, 6.114]], "supercell_ang": [[0.0, 12.227, 12.227], [12.227, 0.0, 12.227], [12.227, 12.227, 0.0]], "lowest_form": ["Al 0.00 0.00 0.00", "Zn 1.42 1.43 1.43", "Te 1.30 1.28 -1.98", "Te 1.30 -1.98 1.28", "Te -1.98 1.29 1.29", "Te -1.66 -1.66 -1.66", "Zn 2.84 -0.41 2.83", "Zn 2.84 2.83 -0.41", "Zn -0.41 2.83 2.84", "Zn -0.32 2.82 -3.43", "Zn -0.32 -3.43 2.82", "Zn -3.43 2.82 -0.33", "Zn -3.43 -0.33 2.82", "Zn 2.83 -0.33 -3.43", "Zn 2.83 -3.44 -0.33"], "highest_saddle": ["Al 0.00 0.00 0.00", "Zn -1.11 -2.08 0.46", "Te 1.38 0.03 -2.14", "Te 0.60 2.31 1.53", "Zn 2.62 1.17 0.01", "Te -2.74 -0.61 1.90", "Zn -0.85 1.13 -3.16", "Zn -1.02 0.88 3.25", "Te -2.39 2.40 -1.41", "Te 0.64 -3.63 1.66", "Zn -0.88 4.01 0.04", "Te 3.74 -0.58 1.60", "Zn -4.00 0.92 0.15", "Zn 2.17 -2.09 3.15", "Te -2.33 -3.51 -1.39"]}, "warnings_in_any_run_including_those_set_aside": {"cutoff_below_recommended": "The cutoff of 420 eV is below the recommended 500 eV.", "neb_end_point": "The last end point has a residual force of 0.0572 eV/Å, so the barrier from this end point is underestimated.", "lost_moment": "An atom or the cell lost its initial magnetic moment."}, "run_times": ["a first look at one charge, with several r²SCAN relaxations side by side, in our DFT code (65 atoms): 769 s on 16 vCPUs (AMD EPYC).", "a stretch of the search, which is many r²SCAN relaxations and elastic bands, in our DFT code, 9 runs (65 to 129 atoms): 3,717 to 6,674 s each on 16 vCPUs (AMD EPYC).", "r²SCAN single point, in our DFT code, 2 runs (65 atoms): 97 to 107 s each on 16 vCPUs (AMD EPYC).", "r²SCAN single point, at the higher cutoff and on the finer mesh, in our DFT code, 2 runs (129 atoms): 292 to 305 s each on 16 vCPUs (AMD EPYC).", "relaxations in r²SCAN and then in HSE06, in our DFT code (65 atoms): 395 s on 16 vCPUs (AMD EPYC).", "elastic bands in r²SCAN and then in HSE06, with their ends' relaxations, in our DFT code (65 atoms): 961 s on 32 vCPUs (AMD EPYC).", "HSE06 single point, in our DFT code (65 atoms): 361 s on 16 vCPUs (AMD EPYC).", "r²SCAN single points that test a closed shell against spin-polarised states, in our DFT code (129 atoms): 508 s on 16 vCPUs (AMD EPYC).", "r²SCAN and HSE06 single points that test a closed shell against spin-polarised states, in our DFT code, 2 runs (65 atoms): 2,166 to 2,213 s each on 16 vCPUs (AMD EPYC)."]}